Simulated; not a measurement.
{"material": "amorphous SiO₂/largely crystalline HfO₂ with an oxide layer of 50% Ba and 50% Th", "family": "dipole layers between amorphous silica and largely crystalline hafnia", "design": {"dopant": "Ba", "codopant": "Th", "share": 50}, "added_cations_1e14_per_cm2": {"Ba": 3.63, "Th": 3.63}, "method": "Learned potentials made this structure. NEP89 quenched the two films, and PET-MAD relaxed them, and then, with every mass set to 25 u, melted the middle of the stack at 5000 K, held it at 3200 K for 4.5 ps, cooled it to 1400 K in 9 ps and then to 100 K, and relaxed it. r²SCAN at 500 eV (PAW, Γ point, dipole correction) then relaxed it for up to 12 steps, towards 0.12 eV/Å. Atoms tagged 0 stayed where the potentials put them, and those tagged 2 moved as one body. The undoped stacks' and crystalline oxides' values were calculated beforehand in the DFT code, with the same PAW files. A threshold shift is the vacuum step of a blank, which is the same stack with a layer of HfO₂, less this stack's.", "check_against_measurements": "This method missed its check: for six elements, differences between mean shifts were 0.32 V off, where 0.25 was allowed and predicting no change gives 0.44. That supports a large change's direction, and not its size. The other quantities are unchecked. No measured shift was compared for Ba. No measured shift was compared for Th.", "limits": "There is no silicon channel, gate metal or fixed charge, and the layer was put at the interface by hand. The potentials have no explicit long-range electrostatics. PET-MAD's energies favour large dipoles more than r²SCAN's do, so it probably exaggerates differences between layers. The slab's free faces can set its gap. The melt's height is fixed by an assumed volume for each oxide, which the added thickness mostly repeats.", "note": "This is one small glass. Its step scatters from glass to glass by 0.6 to 1.2 V, depending on the layer, so only the mean of many is a prediction. A state's shares are as the DFT code divides it among the atoms, and another division would give other shares.", "zero_of_the_shifts": "The blank only adds HfO₂ to HfO₂, which should shift nothing, yet its vacuum step lies 0.26 ± 0.05 V from that of the stack with no layer, for an unknown cause. So the zero of these shifts is unsure by about that much, and those from the blank were mostly more negative than the measured ones.", "threshold_shift_of_all_cells_V": {"mean": -1.018, "standard_error": 0.074, "cells": 128, "mean_from_the_stack_with_no_layer": -0.753}, "r2SCAN": {"vacuum_step_hafnia_less_silica_eV": -0.219, "slab_gap_eV": 3.95, "highest_filled_state_shares": {"Si": 0.0, "O": 0.95, "Hf": 0.03, "Th": 0.01, "Ba": 0.01}, "lowest_empty_state_shares": {"Si": 0.11, "O": 0.54, "Hf": 0.01, "Th": 0.3, "Ba": 0.04}, "threshold_shift_V": -1.756, "largest_force_left_eV_per_angstrom": 0.099, "dopants": {"Ba": {"effective_coordination_number": 5.69, "oxygen_bond_angstrom": 2.709, "share_of_its_oxygens_on_Si": 0.5, "share_of_its_oxygens_on_Hf": 0.59}, "Th": {"effective_coordination_number": 5.59, "oxygen_bond_angstrom": 2.332, "share_of_its_oxygens_on_Si": 0.43, "share_of_its_oxygens_on_Hf": 0.57}}, "Si_O_Si_bridges": 42, "oxygens_on_one_Si": 12, "O_O_bonds": 0}, "structure_from_the_learned_potentials": {"cell_angstrom": [10.5, 10.5, 30.0], "elements": "Si Si O O O Si O Si Si O O Si O O Si O O O O O O Si O O Si Si Si Si O O O Si O O O O Si O Si O O O O O Si O O O Si O O Si O Si O O Si O O O Si O Si O O O O O Si O Si O O O O Hf O Hf O Hf O O Hf O Hf Hf O O Hf O O O Hf O Hf O Hf O O O Hf O Hf O Hf Hf O Hf O O O O O O O O O O O O Hf O O O O Hf Hf O O Hf O O O Hf Hf Hf O Hf O O Hf O O O O Th O Ba Ba O O O Th O Ba O O O Th O O Th O Ba", "tags": "01101100010001111011011010111101100111011111110010010011101000001100010021211111222212222112121221111122111221211121212122121212122221222111221111111111111111111111", "positions_angstrom": [[5.265, 9.789, 6.394], [7.595, 5.728, 9.437], [0.879, 6.02, 13.698], [4.364, 3.748, 6.798], [8.628, 5.131, 10.581], [1.424, 4.839, 12.737], [2.082, 4.79, 7.449], [4.171, 7.804, 8.407], [0.012, 1.104, 7.12], [3.503, 9.942, 12.158], [4.382, 6.175, 8.126], [0.307, 8.926, 6.129], [2.952, 1.602, 7.603], [9.42, 1.803, 13.672], [9.462, 8.657, 11.498], [0.047, 0.93, 15.994], [7.882, 1.112, 15.722], [5.263, 8.869, 7.771], [9.945, 2.845, 11.265], [9.138, 10.23, 11.58], [6.665, 4.502, 8.919], [4.643, 9.136, 11.21], [1.78, 2.932, 9.354], [0.81, 10.486, 6.232], [0.124, 2.21, 12.635], [8.231, 9.89, 6.366], [1.265, 7.656, 13.586], [6.733, 7.167, 11.864], [3.033, 4.75, 12.555], [1.234, 1.037, 12.318], [0.596, 0.721, 8.619], [7.223, 10.133, 15.334], [0.928, 3.426, 13.362], [3.448, 6.298, 5.758], [4.139, 8.991, 5.468], [6.608, 6.004, 12.932], [2.75, 0.832, 11.736], [6.999, 2.54, 10.787], [2.056, 1.378, 8.937], [2.854, 7.628, 13.408], [9.464, 8.172, 9.948], [0.868, 8.358, 14.973], [6.688, 6.785, 10.289], [8.374, 9.02, 15.227], [10.03, 4.326, 10.507], [3.62, 2.076, 12.277], [1.498, 8.148, 5.338], [10.365, 4.466, 8.925], [9.349, 1.837, 15.443], [6.758, 9.815, 5.707], [2.825, 8.132, 7.548], [5.967, 3.342, 9.851], [8.307, 6.558, 8.218], [2.994, 7.885, 5.941], [4.035, 8.267, 9.967], [2.777, 0.634, 10.137], [4.239, 3.599, 12.317], [8.932, 0.849, 6.757], [0.284, 8.195, 12.346], [9.318, 9.075, 5.44], [3.603, 5.219, 7.018], [0.397, 2.699, 7.01], [4.455, 2.186, 7.405], [5.073, 0.924, 6.568], [4.816, 3.953, 10.836], [0.7, 5.097, 11.314], [5.297, 2.321, 8.804], [10.45, 8.149, 7.547], [1.056, 3.74, 8.119], [5.782, 10.223, 10.882], [9.045, 8.014, 8.377], [8.076, 9.159, 7.799], [2.065, 5.623, 24.602], [2.188, 4.256, 21.033], [9.06, 5.623, 24.599], [5.915, 7.528, 17.504], [0.01, 2.987, 18.494], [2.696, 6.296, 17.046], [1.379, 7.572, 17.964], [7.453, 8.562, 20.123], [9.053, 2.814, 24.658], [2.059, 0.372, 24.608], [0.311, 1.664, 24.236], [0.315, 0.411, 22.653], [5.423, 0.424, 18.132], [9.067, 9.502, 23.139], [9.065, 0.374, 24.61], [0.31, 3.137, 22.85], [3.812, 6.913, 24.235], [6.112, 9.673, 16.463], [5.637, 4.656, 20.953], [5.562, 8.063, 24.662], [7.259, 1.637, 20.516], [5.558, 0.372, 24.595], [9.836, 4.71, 17.572], [7.32, 0.406, 22.652], [2.063, 4.25, 23.131], [8.938, 4.186, 21.065], [0.024, 9.564, 18.912], [1.897, 9.453, 20.982], [3.879, 5.259, 20.215], [5.589, 9.046, 21.086], [9.058, 4.248, 23.133], [7.298, 5.659, 22.652], [0.247, 3.475, 20.361], [3.809, 8.949, 20.259], [4.65, 8.901, 18.432], [5.555, 4.252, 23.135], [2.065, 2.815, 24.659], [3.798, 3.409, 19.252], [2.062, 8.065, 24.661], [7.932, 4.757, 18.487], [8.75, 6.992, 20.483], [6.442, 2.115, 18.725], [7.317, 8.383, 22.85], [9.345, 1.748, 20.58], [5.558, 5.621, 24.613], [9.149, 9.46, 21.079], [3.8, 0.404, 22.647], [3.902, 0.47, 19.567], [5.563, 9.494, 23.131], [5.555, 2.813, 24.659], [4.381, 1.316, 16.758], [3.813, 8.379, 22.842], [7.729, 8.338, 18.1], [3.807, 1.663, 24.228], [3.629, 2.107, 20.717], [3.809, 3.127, 22.834], [5.512, 1.956, 21.302], [7.312, 6.912, 24.237], [0.315, 8.383, 22.84], [0.317, 5.66, 22.648], [7.305, 3.133, 22.84], [0.179, 0.263, 20.499], [0.315, 6.916, 24.23], [2.064, 9.501, 23.133], [3.816, 5.656, 22.651], [7.488, 5.418, 20.293], [0.21, 5.367, 19.425], [6.226, 6.921, 19.542], [7.308, 1.666, 24.231], [9.067, 8.063, 24.662], [1.263, 4.906, 16.929], [7.091, 10.452, 19.541], [6.416, 10.41, 13.938], [7.298, 0.814, 12.063], [8.145, 7.93, 12.2], [3.718, 9.852, 14.995], [2.046, 2.49, 17.047], [1.562, 1.769, 20.481], [5.379, 8.049, 12.204], [9.517, 6.551, 16.741], [4.616, 6.142, 14.252], [5.191, 3.808, 13.557], [8.649, 6.129, 14.451], [4.224, 5.892, 18.265], [6.333, 6.306, 15.938], [3.578, 4.953, 15.686], [10.021, 8.72, 16.851], [4.004, 7.596, 16.076], [2.925, 7.095, 20.319], [0.545, 7.395, 20.186], [9.258, 3.406, 15.914], [5.808, 3.764, 16.974]]}, "structure_after_r2SCAN": {"cell_angstrom": [10.5, 10.5, 30.0], "elements": "Si Si O O O Si O Si Si O O Si O O Si O O O O O O Si O O Si Si Si Si O O O Si O O O O Si O Si O O O O O Si O O O Si O O Si O Si O O Si O O O Si O Si O O O O O Si O Si O O O O Hf O Hf O Hf O O Hf O Hf Hf O O Hf O O O Hf O Hf O Hf O O O Hf O Hf O Hf Hf O Hf O O O O O O O O O O O O Hf O O O O Hf Hf O O Hf O O O Hf Hf Hf O Hf O O Hf O O O O Th O Ba Ba O O O Th O Ba O O O Th O O Th O Ba", "tags": "01101100010001111011011010111101100111011111110010010011101000001100010021211111222212222112121221111122111221211121212122121212122221222111221111111111111111111111", "positions_angstrom": [[5.265, 9.789, 6.394], [7.581, 5.74, 9.427], [0.872, 5.986, 13.699], [4.364, 3.748, 6.798], [8.61, 5.148, 10.574], [1.403, 4.805, 12.732], [2.082, 4.79, 7.449], [4.171, 7.804, 8.407], [0.012, 1.104, 7.12], [3.469, 9.921, 12.128], [4.382, 6.175, 8.126], [0.307, 8.926, 6.129], [2.952, 1.602, 7.603], [9.334, 1.766, 13.532], [9.456, 8.636, 11.474], [-0.03, 0.914, 15.816], [7.78, 1.084, 15.576], [5.263, 8.869, 7.771], [9.929, 2.836, 11.192], [9.169, 10.216, 11.49], [6.665, 4.502, 8.919], [4.615, 9.145, 11.183], [1.788, 2.931, 9.348], [0.81, 10.486, 6.232], [0.083, 2.183, 12.559], [8.231, 9.89, 6.366], [1.266, 7.613, 13.514], [6.714, 7.186, 11.794], [2.998, 4.68, 12.499], [1.204, 1.021, 12.252], [0.596, 0.721, 8.619], [7.121, 10.104, 15.18], [0.866, 3.389, 13.326], [3.448, 6.298, 5.758], [4.139, 8.991, 5.468], [6.553, 5.951, 12.762], [2.726, 0.806, 11.704], [7.0, 2.559, 10.779], [2.056, 1.378, 8.937], [2.833, 7.563, 13.214], [9.48, 8.14, 9.928], [0.963, 8.356, 14.904], [6.665, 6.837, 10.21], [8.286, 9.019, 15.007], [10.009, 4.337, 10.497], [3.601, 2.043, 12.23], [1.498, 8.148, 5.338], [10.365, 4.466, 8.925], [9.251, 1.794, 15.303], [6.758, 9.815, 5.707], [2.825, 8.132, 7.548], [5.963, 3.348, 9.85], [8.307, 6.558, 8.218], [2.994, 7.885, 5.941], [3.996, 8.255, 9.956], [2.785, 0.613, 10.107], [4.221, 3.556, 12.286], [8.932, 0.849, 6.757], [0.26, 8.148, 12.306], [9.318, 9.075, 5.44], [3.603, 5.219, 7.018], [0.397, 2.699, 7.01], [4.455, 2.186, 7.405], [5.073, 0.924, 6.568], [4.784, 3.942, 10.804], [0.669, 5.096, 11.318], [5.297, 2.321, 8.804], [10.45, 8.149, 7.547], [1.056, 3.74, 8.119], [5.73, 10.23, 10.788], [9.045, 8.014, 8.377], [8.076, 9.159, 7.799], [1.924, 5.513, 24.368], [2.044, 4.156, 20.806], [8.919, 5.513, 24.365], [5.804, 7.432, 17.318], [-0.138, 2.884, 18.283], [2.564, 6.242, 16.833], [1.223, 7.455, 17.808], [7.321, 8.481, 19.918], [8.912, 2.704, 24.424], [1.918, 0.262, 24.374], [0.17, 1.554, 24.002], [0.174, 0.301, 22.419], [5.313, 0.352, 17.965], [8.926, 9.392, 22.905], [8.924, 0.264, 24.376], [0.169, 3.027, 22.616], [3.671, 6.803, 24.001], [6.031, 9.62, 16.303], [5.5, 4.546, 20.72], [5.421, 7.953, 24.428], [7.129, 1.591, 20.317], [5.417, 0.262, 24.361], [9.726, 4.65, 17.415], [7.179, 0.296, 22.418], [1.922, 4.14, 22.897], [8.766, 4.058, 20.831], [-0.115, 9.519, 18.655], [1.746, 9.342, 20.748], [3.739, 5.149, 19.997], [5.444, 8.934, 20.856], [8.916, 4.138, 22.899], [7.157, 5.549, 22.418], [0.104, 3.354, 20.155], [3.67, 8.846, 20.032], [4.528, 8.811, 18.22], [5.414, 4.142, 22.901], [1.924, 2.705, 24.425], [3.664, 3.302, 19.037], [1.921, 7.955, 24.426], [7.799, 4.687, 18.255], [8.604, 6.889, 20.275], [6.313, 2.046, 18.531], [7.176, 8.273, 22.616], [9.217, 1.64, 20.384], [5.416, 5.511, 24.379], [9.052, 9.329, 20.843], [3.659, 0.294, 22.413], [3.763, 0.37, 19.356], [5.422, 9.384, 22.897], [5.414, 2.703, 24.425], [4.297, 1.249, 16.566], [3.672, 8.269, 22.608], [7.626, 8.248, 17.898], [3.666, 1.553, 23.994], [3.5, 1.999, 20.507], [3.668, 3.017, 22.6], [5.374, 1.839, 21.111], [7.17, 6.802, 24.002], [0.174, 8.273, 22.606], [0.176, 5.55, 22.414], [7.164, 3.023, 22.606], [0.048, 0.173, 20.258], [0.174, 6.806, 23.996], [1.923, 9.391, 22.899], [3.675, 5.546, 22.417], [7.35, 5.323, 20.066], [0.042, 5.255, 19.252], [6.095, 6.83, 19.326], [7.167, 1.556, 23.997], [8.926, 7.953, 24.428], [1.167, 4.818, 16.781], [6.959, 10.378, 19.368], [6.289, 10.42, 13.803], [7.299, 0.761, 11.99], [8.118, 7.939, 12.146], [3.595, 9.814, 14.927], [1.966, 2.438, 16.868], [1.434, 1.666, 20.259], [5.386, 8.081, 12.163], [9.414, 6.445, 16.464], [4.583, 6.127, 14.118], [5.186, 3.75, 13.514], [8.578, 5.736, 14.262], [4.069, 5.799, 18.053], [6.259, 6.199, 15.764], [3.431, 4.925, 15.459], [9.877, 8.61, 16.662], [3.958, 7.53, 15.902], [2.794, 6.99, 20.11], [0.41, 7.282, 20.036], [9.13, 3.372, 15.714], [5.686, 3.658, 16.731]]}, "run_times": ["melt and quench of 2 cells with the learned potential PET-MAD, 64 runs (164 atoms): 2,105 to 6,146 s each on 4 vCPUs (AMD EPYC, Intel Xeon).", "r²SCAN relaxation, 128 runs (164 atoms): 163 to 2,644 s each on 16 vCPUs (AMD EPYC, Intel Xeon).", "HSE06 single point, 4 runs (164 atoms): 470 to 730 s each on 16 vCPUs (AMD EPYC, Intel Xeon)."]}